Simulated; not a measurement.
{"series": "The hops that limit the travel of guests with a vacancy of P in zinc-blende InP, at the charge 0", "what_changes": "the guest", "about": "These values are gathered from the members' own records, and the series may have further members that aren't given here. A pair of members is compared in the methods that have both. The methods disagree on it if two put it in opposite orders, each by more than any stated margin, and it's otherwise too close to tell if one is within that margin. Signs are counted likewise. A percentage is null where the mean size is within the margin. Agreement between methods doesn't show that they're right.", "quantities": [{"quantity": "the migration volume, in Å³", "methods_and_checks": ["Plane-wave PAW DFT, from supercells' stresses, with each method on its own lattice. This kind missed its check against measurements. The main methods missed five measured migration volumes, all small, by 93% of their mean size on average. Only one was in a host with a gap, germanium, where r²SCAN has the right sign but over twice the size. No saddle's anisotropy was checked. A migration volume can depend on the supercell's size, mostly in oxides and Ge. In r²SCAN a larger supercell changed 13 of 77 migration volumes by over 10% and 0.5 Å³, with a median of 19% among those. Ten of them were among the 32 in oxides, and two among the five in Ge."], "members": [{"member": "S on a site of P paired with a vacancy of P", "note": "The atom that moves most is In.", "r²SCAN": 11.9, "HSE06": 12.9, "DD-r²SCAN": 12.7}, {"member": "Se on a site of P paired with a vacancy of P", "note": "The atom that moves most is In.", "r²SCAN": 9.8, "HSE06": 9.8, "DD-r²SCAN": 9.9}], "agreement": {"margin": 0.7, "all methods": {"on_each_member's_sign": {"agree": 2, "disagree": 0}, "on_each_pair's_order": {"agree": 1, "disagree": 0}}, "HSE06 against r²SCAN": {"on_each_member's_sign": {"agree": 2, "disagree": 0}, "on_each_pair's_order": {"agree": 1, "disagree": 0}, "mean_difference": 0.5, "mean_absolute_difference_as_percent_of_the_mean_size": 4.6, "mean_absolute_difference_in_changes_between_members_as_percent_of_their_mean_size": 47.6}, "DD-r²SCAN against r²SCAN": {"on_each_member's_sign": {"agree": 2, "disagree": 0}, "on_each_pair's_order": {"agree": 1, "disagree": 0}, "mean_difference": 0.45, "mean_absolute_difference_as_percent_of_the_mean_size": 4.1, "mean_absolute_difference_in_changes_between_members_as_percent_of_their_mean_size": 33.3}}}]}